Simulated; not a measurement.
{"formula": "AuRhS2", "space_group": "R-3m", "property": "Mössbauer parameters", "of": {"nucleus": "197Au"}, "method": {"name": "r²SCAN", "program": "dft", "known_error": "Those of linear gold(I) were 11 to 38% too small, and those of square-planar gold(III) up to 1.9 mm/s off, most of all where the measured one is near zero."}, "notes": ["Spin–orbit coupling is left out, which can move the gradients at and beside Au. In our tests it moved some heavy elements' by next to nothing, and Bi's in Bi₂Se₃ by over half.", "The line was fitted to shifts from −1.47 to +2.45 mm/s, so one outside that range may be further off."], "structure": {"cell": {"a": 3.548, "c": 20.897}, "sites": [["Au", "3a", 0, 0, 0], ["Rh", "3b", 0, 0, 0.5], ["S", "6c", 0, 0, 0.1099]], "relaxed_in": "r²SCAN", "starting_structure": "a calculated one from the Open Quantum Materials Database"}, "values": {"sites": {"Au": {"isomer_shift_mm_per_s": null, "quadrupole_splitting_mm_per_s": -5.14, "Vzz_1e21_V_per_m2": -48.5, "asymmetry": 0, "Vzz_axis": "along c (towards a neighbouring S)"}}}, "ground_state": {"method": "r²SCAN", "program": "dft", "energy_above_hull_meV_per_atom": 0, "magnetic_order": "none"}, "notes_on_the_results": {"notes": ["The parameters are for atoms at rest. Velocities are for the γ ray of 77.3 keV. The splitting has the sign of eQVzz, for the ground level's tabulated quadrupole moment Q of +547 mb (Stone, IAEA, INDC(NDS)-0833, 2021).", "At Au the isomer shift comes out as +2.54 mm/s.", "By Löwdin's projections in the DFT code, Au's d orbitals hold 9.66 electrons, and dxy + dx²−y² − (dxz + dyz)/2 − dz² is +0.26, with z along the axis of Vzz. These counts move charge from anions to cations, so they compare only between sites with like neighbours, and to about 0.03 electron. A positive imbalance makes Vzz more positive, but uneven p orbitals, which aren't counted, often outweigh it.", "The isomer shift is against a source in Pt, from the density at the nucleus by a straight line that is fitted to the measured shifts of 12 sites. It misses those by nearly a fifth of their range, so the shift isn't given as a value.", "The remaining notes are on the crystal's structure and ground state.", "The crystal's relaxation began in space group P2_1/m with 8 atoms in the primitive cell, and ended within 0.03 Å of the higher symmetry of space group R-3m.", "At its size, the gap in r²SCAN is typically 20 to 40% too narrow, by our tests, and can be under half the real one."]}, "run_times": {"this_property": ["r²SCAN single point with electric field gradients (4 atoms, 578 k-points): 14 s on 4 vCPUs (Intel Xeon).", "r²SCAN single point (4 atoms, 578 k-points): 4 s on 4 vCPUs (AMD EPYC).", "Together these used 72 vCPU-seconds."]}}